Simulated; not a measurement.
{"formula": "Rb2VO3", "space_group": "Cmcm", "property": "magnetic ordering temperature, exchange couplings and magnons", "method": {"name": "r²SCAN+U (U = 1 eV on V) fit to collinear orders' energies, with a classical Monte Carlo", "program": "The DFT code and UppASD 6.0.2", "known_error": "On oxides and fluorides with a U it was mostly too low, and came within a quarter of the measured ordering temperature for 7 of 9 in our first test but only 1 of 11 in a second, where it gave 0.1 to 2 times the measured one, and it was far too high for a ferromagnetic iodide."}, "notes": ["These values belong to the calculated collinear order, which may well not be the real one, and another order would have others.", "The couplings are from the energies of collinear orders, with the relaxed crystal held. 15 runs were made, in cells of up to 24 atoms. The k-meshes have 24 to 75 points.", "The model leaves out anisotropy, which can hold a collinear order against a small gain.", "The Curie–Weiss temperature is much rougher than an ordering temperature, and can have the wrong sign where couplings compete.", "A coupling's neighbours are the number of such pairs that an atom of its first site has, on average.", "With the same couplings, quantum spins S would have mean-field and Curie–Weiss temperatures (S + 1)/S times as large as these classical ones.", "With a U the couplings and magnons may still be too strong. Classical spins order too low, which can hide that in the temperature.", "The remaining notes are on the crystal's structure and ground state.", "r²SCAN+U can choose the wrong magnetic order, or give one to a crystal that really has none.", "A U can give moments to a compound with one d electron that really has none, as it does the metal SrVO₃, and VO₂, whose ions really pair."], "caution": "The crystal's structure or ground state is in some doubt; see the notes after the results.", "values": {"curie_temperature_K": null, "mean_field_temperature_K": 118, "curie_weiss_temperature_K": 118, "model_keeps_the_order": false, "magnon_bandwidth_meV": null, "mean_spins_with_what_they_induce_μB": {"V": 1.0}, "chief_couplings": [{"pair": "V–V", "distance_Å": 2.99, "neighbours": 2, "J_meV": 14.9}, {"pair": "V–V", "distance_Å": 5.43, "neighbours": 2, "J_meV": 0.29}, {"pair": "V–V", "distance_Å": 6.31, "neighbours": 4, "J_meV": -0.01}, {"pair": "V–V", "distance_Å": 6.32, "neighbours": 4, "J_meV": 0.01}, {"pair": "V–V", "distance_Å": 7.27, "neighbours": 2, "J_meV": 0.01}]}, "structure": {"cell": {"a": 10.349, "b": 7.274, "c": 5.429}, "sites": [["Rb", "8g", 0.1639, 0.1536, 0.25], ["V", "4c", 0, 0.5868, 0.25], ["O", "4c", 0, 0.8222, 0.25], ["O", "8e", 0.3815, 0, 0]], "relaxed_in": "r²SCAN+U (U = 1 eV on V)", "starting_structure": "a calculated one from the Open Quantum Materials Database"}, "ground_state": {"method": "r²SCAN+U", "program": "dft", "energy_above_hull_meV_per_atom": 20, "magnetic_order": "ferromagnetic", "kind_of_order_is_decided_in_this_method": false}, "notes_on_the_results": {"notes": ["They are fitted to E = −Σ J e·e over pairs of unit vectors, so a positive J favours parallel spins. There are 6 couplings, out to 7.3 Å, which take in those of longer bonds. Of the couplings, 1 is too small to tell from none, and taken as none. The fit misses the energies by 0.01 meV per spin, where those energies span 30 meV per spin.", "All of one atom's couplings add up to: V +30.5 meV.", "Cooling periodic samples in UppASD finds nothing that counts as another order, but minimising the model's energy in our own scripts finds a coplanar state, such as a spiral, 0.02 meV per spin below this order. That gain is 0.1% of that state's energy. In that state the V–V pairs at 6.31 Å that are parallel in this order have a mean cosine of −1.00, and the V–V pairs at 6.32 Å that are parallel in this order have a mean cosine of −1.00.", "In a classical Monte Carlo (UppASD) a sample that wasn't shaped for the lower state orders at 2.3 K, against 118 K in mean field. Since that state isn't the collinear order that was calculated, only the mean-field figure, which is nearly the same for both, is given as a value. Its couplings of over a twentieth of the strongest join the spins only into chains. The Monte Carlo's figure then rests on what little holds the order together, and on the shape of the sample that was simulated, so it isn't given as a value. Whether and where the real crystal orders would also depend on quantum fluctuations and on the anisotropy, which is left out.", "The remaining notes are on the crystal's structure and ground state.", "The magnetic order is undecided, since the lowest states are too close to rank with confidence.", "The gap depends on the order: in r²SCAN+U and on the same k-points, another state, with opposed spins and no net moment, has a gap that is 0.06 eV wider."]}, "run_times": {"this_property": ["r²SCAN+U single point, 11 runs (spin-polarised): from 14 s (12 atoms, 75 k-points) to 52 s (24 atoms, 32 k-points) on 4 vCPUs (Intel Xeon), summing to 5.6 min.", "r²SCAN+U single point, 4 runs (24 atoms, spin-polarised): from 7 s (30 k-points) to 15 s (32 k-points) on 16 vCPUs (Intel Xeon), summing to 45 s.", "UppASD, classical Heisenberg Monte Carlo temperature scan with the model's ground state and spin waves (2 spins and 14 couplings per cell, supercells of some thousands of spins): 58 s on 16 vCPUs (AMD EPYC).", "Together these used 50 vCPU-minutes."]}}